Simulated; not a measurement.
{"material": "amorphous Sc₂Si₂O₇ on 4H-SiC", "family": "amorphous insulators on GaN and silicon carbide", "design": {"channel": "4H-SiC", "host": "Si", "guest": "Sc", "share": 0.5, "nitrogen": 0}, "what": "one cell of amorphous Sc₂Si₂O₇", "formula": "Sc20O70Si20", "method": "Quenched from the melt with the learned potential PET-MAD, which also gave the vibrations, and relaxed with its cell in r²SCAN (our DFT code). The gap with vibrations is from one snapshot, so its difference from the gap at rest is noisy. A gap is at Γ. It passes over one filled level for every 20 anions, and up to as many empty ones that are spread over fewer than ten atoms. The optical permittivity is from r²SCAN in VASP.", "check_against_measurements": {"summary": "Barriers for holes were compared with 18 photoemission values from three groups, mostly of simple oxides on GaN. A change of insulator within one group's values was 0.63 eV off, against 1.03 eV for predicting no change, but among the metal oxides alone it was hardly better than predicting no change. Barriers for electrons failed the same check (1.6 eV off, no better than no change), and oxynitrides, the interface's own dipole and the other properties are unchecked.", "properties": {"barrier for holes": {"bar": "missed, with an error in a change of 0.63 eV, where 0.5 was allowed and predicting no change gives 1.03", "least_change_taken_as_resolved": "0.65 eV"}}, "failed": {"barrier for electrons": "an error in a change of 1.63 eV, against a bar of 0.50 and 1.60 for predicting no change"}}, "known_limit": "Against 12 measured cases on GaN and SiC, ten of this method's conduction edges were within about 0.8 eV, as often high as low. MgO's was about 3 eV too low, and that of an oxide of Al and Ti 1.5 eV too high. So a change in the barrier for electrons between insulators was no better than predicting none.", "caveats": ["By our own rule, a cell is partly crystallised if its cations' strongest Bragg peak is over half a perfect crystal's. Glassy ones have 0.15 to 0.4 of it, and some lie between.", "The hybrid's gaps of these glasses can miss those of real films by about 2 eV either way. Silica's is 9.9 eV against a measured 8.9 (Afanas'ev and Stesmans, 2000), and MgO's barriers on GaN are 2.3 eV for holes and 0.1 for electrons, against a measured 1.2 and 2.8 (Supardan and colleagues, 2019)."], "quench_ps": 13.8, "partly_crystallised": false, "density_g_cm3": 2.705, "optical_permittivity_zz": 2.8, "gap_ev": {"r2scan": 4.479, "hse06": 5.733, "dielectric_dependent_pbe0": 7.602, "dielectric_dependent_pbe0_with_vibrations": 7.423}, "cations": {"Sc": {"anions_around": 5.35, "median_bond_angstrom": 2.098}, "Si": {"anions_around": 4.0, "median_bond_angstrom": 1.629}}, "largest_force_left_ev_angstrom": 0.046, "structure_from_learned_potential": {"lattice_angstrom": [[11.754, 0.0, 0.0], [0.0, 11.754, 0.0], [0.0, 0.0, 11.754]], "sites_fractional": [["O", 0.7793, 0.707, 0.8462], ["Si", 0.2695, 0.0078, 0.1927], ["O", 0.3951, 0.6474, 0.8932], ["O", 0.7439, 0.5634, 0.9992], ["O", 0.7588, 0.6562, 0.2053], ["Si", 0.2184, 0.1549, 0.3897], ["Si", 0.7242, 0.5432, 0.1339], ["Si", 0.6862, 0.6824, 0.7468], ["Si", 0.8065, 0.2949, 0.5551], ["O", 0.9723, 0.548, 0.6353], ["Sc", 0.0523, 0.42, 0.5594], ["O", 0.0207, 0.0227, 0.6707], ["O", 0.8198, 0.2066, 0.6594], ["O", 0.5399, 0.8593, 0.548], ["O", 0.8053, 0.5075, 0.3873], ["O", 0.1394, 0.124, 0.4989], ["Sc", 0.7478, 0.9006, 0.2461], ["O", 0.4031, 0.4671, 0.2558], ["O", 0.7369, 0.4027, 0.5955], ["O", 0.8204, 0.8879, 0.085], ["Sc", 0.0751, 0.5666, 0.7825], ["Sc", 0.4698, 0.2975, 0.3486], ["Sc", 0.8556, 0.3578, 0.3112], ["O", 0.4033, 0.0394, 0.1777], ["O", 0.9339, 0.7122, 0.4935], ["O", 0.4011, 0.4651, 0.033], ["O", 0.6167, 0.8423, 0.3359], ["Sc", 0.7925, 0.0288, 0.9847], ["O", 0.2237, 0.9545, 0.621], ["O", 0.9264, 0.7006, 0.0143], ["Si", 0.7756, 0.1862, 0.7885], ["Sc", 0.8737, 0.651, 0.3275], ["O", 0.8004, 0.0491, 0.8141], ["O", 0.9244, 0.1144, 0.0398], ["O", 0.9479, 0.915, 0.9144], ["Si", 0.2501, 0.3963, 0.7935], ["O", 0.7648, 0.6553, 0.6303], ["Sc", 0.4932, 0.4963, 0.8617], ["O", 0.575, 0.3643, 0.9336], ["O", 0.775, 0.035, 0.3358], ["Sc", 0.9026, 0.9247, 0.7249], ["O", 0.9368, 0.537, 0.8737], ["O", 0.1976, 0.304, 0.0815], ["O", 0.8339, 0.2626, 0.8875], ["Si", 0.1183, 0.316, 0.1952], ["Sc", 0.0694, 0.0266, 0.9958], ["Sc", 0.6613, 0.51, 0.493], ["Sc", 0.5474, 0.1281, 0.1382], ["O", 0.0355, 0.6354, 0.2685], ["O", 0.6162, 0.9695, 0.1447], ["O", 0.1528, 0.4546, 0.2145], ["Si", 0.5338, 0.788, 0.4333], ["O", 0.9296, 0.3255, 0.4941], ["Sc", 0.2343, 0.4827, 0.0511], ["Si", 0.5834, 0.23, 0.9227], ["O", 0.9601, 0.7538, 0.7156], ["O", 0.5902, 0.5129, 0.1511], ["O", 0.2115, 0.6576, 0.0728], ["O", 0.622, 0.805, 0.7412], ["O", 0.2741, 0.8708, 0.1634], ["O", 0.3371, 0.2161, 0.4138], ["O", 0.2308, 0.033, 0.3214], ["O", 0.1194, 0.4923, 0.4303], ["Si", 0.9235, 0.8556, 0.4685], ["Sc", 0.2882, 0.1828, 0.976], ["O", 0.7508, 0.2396, 0.4379], ["O", 0.4561, 0.9652, 0.7365], ["O", 0.9821, 0.3137, 0.1808], ["O", 0.2447, 0.6442, 0.3051], ["O", 0.8033, 0.433, 0.1608], ["Si", 0.1086, 0.0038, 0.5667], ["O", 0.4983, 0.2981, 0.1678], ["Sc", 0.8432, 0.2727, 0.0598], ["Si", 0.848, 0.6207, 0.9299], ["O", 0.1925, 0.0796, 0.1059], ["O", 0.4669, 0.1648, 0.9696], ["Si", 0.3232, 0.7164, 0.7935], ["O", 0.6774, 0.1714, 0.0187], ["O", 0.1504, 0.414, 0.6969], ["O", 0.4064, 0.7527, 0.69], ["O", 0.8806, 0.8309, 0.3377], ["Si", 0.9055, 0.6693, 0.6241], ["O", 0.2963, 0.8319, 0.8732], ["O", 0.774, 0.2288, 0.2266], ["Sc", 0.3448, 0.7477, 0.0235], ["O", 0.1849, 0.474, 0.8941], ["Si", 0.9341, 0.835, 0.0277], ["O", 0.2008, 0.0588, 0.8913], ["O", 0.5491, 0.6499, 0.4348], ["O", 0.0484, 0.8698, 0.0989], ["O", 0.2063, 0.6635, 0.7529], ["O", 0.0479, 0.9166, 0.472], ["Si", 0.1409, 0.5539, 0.3137], ["Sc", 0.145, 0.7559, 0.1903], ["Si", 0.5055, 0.8516, 0.6817], ["Sc", 0.4842, 0.8815, 0.2214], ["O", 0.5597, 0.4025, 0.4293], ["Sc", 0.2911, 0.9741, 0.7691], ["O", 0.1477, 0.2422, 0.306], ["O", 0.4139, 0.8029, 0.3642], ["O", 0.4562, 0.7278, 0.1511], ["O", 0.842, 0.9011, 0.5664], ["O", 0.6358, 0.1955, 0.7993], ["Si", 0.4784, 0.4319, 0.1433], ["Sc", 0.4203, 0.6345, 0.2982], ["O", 0.5799, 0.1561, 0.3149], ["O", 0.2642, 0.2702, 0.842], ["Si", 0.7171, 0.1561, 0.3319], ["O", 0.6031, 0.5778, 0.7634], ["O", 0.3724, 0.4461, 0.7611]]}, "structure_after_r2scan": {"lattice_angstrom": [[11.498, 0.04, 0.213], [0.04, 11.869, -0.176], [0.213, -0.176, 11.617]], "sites_fractional": [["O", 0.7681, 0.6928, 0.8444], ["Si", 0.2694, 0.008, 0.1915], ["O", 0.3996, 0.6472, 0.8834], ["O", 0.7375, 0.5562, 0.9993], ["O", 0.7639, 0.6499, 0.2054], ["Si", 0.2138, 0.1637, 0.3926], ["Si", 0.7191, 0.5401, 0.1366], ["Si", 0.6858, 0.68, 0.7357], ["Si", 0.8079, 0.2943, 0.5617], ["O", 0.9825, 0.5448, 0.6255], ["Sc", 0.0625, 0.4096, 0.5498], ["O", 0.0288, 0.0158, 0.6777], ["O", 0.8274, 0.2016, 0.659], ["O", 0.5474, 0.8687, 0.5445], ["O", 0.8002, 0.5096, 0.3969], ["O", 0.1289, 0.1312, 0.5017], ["Sc", 0.7613, 0.9131, 0.2515], ["O", 0.3963, 0.4705, 0.2705], ["O", 0.742, 0.4029, 0.6128], ["O", 0.8151, 0.8753, 0.0822], ["Sc", 0.0783, 0.5566, 0.7761], ["Sc", 0.463, 0.3136, 0.3627], ["Sc", 0.8434, 0.3594, 0.3157], ["O", 0.4071, 0.0339, 0.1682], ["O", 0.9509, 0.7147, 0.491], ["O", 0.3976, 0.471, 0.0404], ["O", 0.6255, 0.8441, 0.3267], ["Sc", 0.7735, 0.0203, 0.997], ["O", 0.2373, 0.9638, 0.6052], ["O", 0.9274, 0.6922, 0.0012], ["Si", 0.782, 0.1811, 0.7914], ["Sc", 0.8671, 0.6496, 0.3344], ["O", 0.7992, 0.046, 0.8218], ["O", 0.9108, 0.1036, 0.0488], ["O", 0.9522, 0.9061, 0.9115], ["Si", 0.2541, 0.3855, 0.786], ["O", 0.7739, 0.6559, 0.6205], ["Sc", 0.4983, 0.4961, 0.8526], ["O", 0.5752, 0.3697, 0.9322], ["O", 0.769, 0.0415, 0.3549], ["Sc", 0.9053, 0.9206, 0.7308], ["O", 0.9311, 0.5241, 0.8623], ["O", 0.1942, 0.3031, 0.0766], ["O", 0.843, 0.2591, 0.8884], ["Si", 0.1155, 0.3181, 0.1958], ["Sc", 0.0632, 0.0201, 0.0001], ["Sc", 0.6559, 0.5129, 0.5238], ["Sc", 0.5458, 0.1391, 0.1451], ["O", 0.0349, 0.6317, 0.2736], ["O", 0.634, 0.9872, 0.1413], ["O", 0.1526, 0.4549, 0.2138], ["Si", 0.5398, 0.7943, 0.4287], ["O", 0.9294, 0.3243, 0.4883], ["Sc", 0.2274, 0.4855, 0.0469], ["Si", 0.5814, 0.2358, 0.9237], ["O", 0.9639, 0.7485, 0.7187], ["O", 0.5789, 0.5251, 0.1639], ["O", 0.2081, 0.6583, 0.0697], ["O", 0.6239, 0.8031, 0.7373], ["O", 0.2687, 0.8714, 0.1646], ["O", 0.3267, 0.232, 0.4257], ["O", 0.2368, 0.0428, 0.3235], ["O", 0.1357, 0.4952, 0.4322], ["Si", 0.9319, 0.8549, 0.4697], ["Sc", 0.282, 0.1806, 0.971], ["O", 0.7389, 0.2475, 0.4477], ["O", 0.457, 0.9652, 0.7439], ["O", 0.9769, 0.3166, 0.1833], ["O", 0.2482, 0.6501, 0.2992], ["O", 0.7869, 0.4243, 0.162], ["Si", 0.1137, 0.0078, 0.5639], ["O", 0.4987, 0.3064, 0.1752], ["Sc", 0.8391, 0.2667, 0.0619], ["Si", 0.8428, 0.6104, 0.924], ["O", 0.1895, 0.0769, 0.1075], ["O", 0.4626, 0.1735, 0.973], ["Si", 0.3244, 0.7139, 0.7866], ["O", 0.6739, 0.1801, 0.0197], ["O", 0.1579, 0.4054, 0.6875], ["O", 0.4077, 0.7575, 0.6816], ["O", 0.8862, 0.8313, 0.3391], ["Si", 0.9184, 0.6668, 0.6193], ["O", 0.2892, 0.827, 0.8699], ["O", 0.7652, 0.2248, 0.2332], ["Sc", 0.3432, 0.7491, 0.0202], ["O", 0.1856, 0.4675, 0.8874], ["Si", 0.9336, 0.8253, 0.0215], ["O", 0.1948, 0.0542, 0.8897], ["O", 0.5546, 0.6581, 0.4312], ["O", 0.0439, 0.8629, 0.0981], ["O", 0.2113, 0.6541, 0.7438], ["O", 0.0556, 0.9198, 0.4673], ["Si", 0.1468, 0.5568, 0.3148], ["Sc", 0.139, 0.7564, 0.1955], ["Si", 0.5089, 0.855, 0.6791], ["Sc", 0.4934, 0.8852, 0.2147], ["O", 0.5529, 0.4117, 0.4517], ["Sc", 0.2853, 0.9685, 0.7636], ["O", 0.1441, 0.2467, 0.3065], ["O", 0.4197, 0.8095, 0.3589], ["O", 0.4619, 0.7362, 0.141], ["O", 0.846, 0.8973, 0.572], ["O", 0.639, 0.1961, 0.7996], ["Si", 0.4711, 0.4362, 0.1514], ["Sc", 0.4309, 0.6402, 0.2921], ["O", 0.5673, 0.1618, 0.3252], ["O", 0.2642, 0.2611, 0.8321], ["Si", 0.707, 0.1596, 0.3431], ["O", 0.5982, 0.576, 0.7288], ["O", 0.3813, 0.4342, 0.7574]]}, "run_times": ["r²SCAN and HSE06 on the channel's crystal in our DFT code (8 atoms): 8 s on 16 vCPUs (Intel Xeon).", "melt, quench and vibrations of the glass with PET-MAD, 6 runs (110 atoms): 1,724 to 2,504 s each on 4 vCPUs (AMD EPYC).", "r²SCAN relaxation of the glass in our DFT code, 6 runs (110 atoms): 144 to 370 s each on 16 vCPUs (AMD EPYC, Intel Xeon).", "levels of the glass in our DFT code, once with HSE06 and twice with dielectric-dependent PBE0, 6 runs (110 atoms): 204 to 1,012 s each on 16 vCPUs (AMD EPYC).", "melt and quench of the insulator on the channel with PET-MAD, 10 runs (279 atoms): 654 to 3,065 s each on 16 vCPUs (AMD EPYC, Intel Xeon).", "r²SCAN relaxation of the stack in our DFT code, 10 runs (375 atoms): 153 to 298 s each on 16 vCPUs (AMD EPYC, Intel Xeon)."]}